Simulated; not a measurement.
{"material": "amorphous Ta₆₄Si₁₉Te₁₇ oxide", "family": "optical oxide films and glasses", "design": {"base": "Ta", "second": "Si", "second_percent": 19, "third": "Te", "third_percent": 17, "fourth": null, "fourth_percent": 0}, "nominal_atomic_percent": {"O": 69.88, "Si": 5.72, "Ta": 19.28, "Te": 5.12}, "method": "One cell of this glass, which learned potentials quenched from the melt and DFT then relaxed. One cell's values scatter about the glass's. Springs kept the hot anions from pairing. So fast a quench leaves more disorder than a real glass has, and the composition may really crystallise or unmix. VASP then calculated the cells in r²SCAN+rVV10 at one k-point, without spin. A cell counts as relaxed if no force is over 0.15 eV/Å. A learned potential proposes how the ions follow a strain or a field, and directions in which it slides are pinned. That can leave one cell's modulus a fifth too high. The moduli are Voigt's averages, an upper bound. Neighbours are counted within 1.32 times the cation's usual distance to its three nearest anions, and their means are over the cations. The mean bond length averages each kind of bond's median. The formation energy is from the elements' crystals and molecules, whose runs had their own cutoff and k-meshes, with no correction. The electrons' responses are plain r²SCAN's. The spectrum is of independent electrons on a finer mesh, with the empty bands raised by HSE06's shift. Tauc's line is fitted where α is 30,000 to 200,000 per cm, and no gap is given where it ends well below the cells' lowest transitions. The index is at 633 nm, from ε∞ in a finite field, with that spectrum's dispersion.", "check_against_measurements": {"summary": "Against measurements on dense films and bulk glasses of oxides and oxynitrides, this method's mean error, and its root-mean-square error in a change, were: density 1% low and 5% (45 cases); Young's modulus 18% low and 21% (29 cases); index 1% high and 3% (34 cases); dielectric constant κ 3% low and 37% (76 cases); Tauc gap 13% low and 23% (31 cases, and 1 with no value). Over amorphous materials of all sorts, they were 1% high and 2% for 50 bond lengths, and 1% high and 13% for 53 coordination numbers. No formation energy or thermal conductivity was compared.", "properties": {"density": {"bar": "met", "least_change_taken_as_resolved": "12%"}, "Young's modulus": {"bar": "missed, with an error in a change of 21% (23% among films), against a bar of 11% and 64% for predicting no change", "least_change_taken_as_resolved": "26%"}, "refractive index": {"bar": "missed, with an error in a change of 4.1% among films, against a bar of 3.5% and 19% for predicting no change", "least_change_taken_as_resolved": "7%"}, "dielectric constant κ": {"bar": "missed, with an error in a change of 37% (45% among films), against a bar of 15% and 90% for predicting no change", "least_change_taken_as_resolved": "57%"}, "Tauc gap": {"bar": "missed, with an error in a change of 23%, against a bar of 9% and 39% for predicting no change", "least_change_taken_as_resolved": "26%"}, "mean bond length": {"bar": "missed, with an error in a change of 2.7% among films, against a bar of 2% and 22% for predicting no change", "least_change_taken_as_resolved": "4%"}, "mean coordination number": {"bar": "missed, with an error in a change of 13% (15% among films), against a bar of 10% and 69% for predicting no change", "least_change_taken_as_resolved": "17%"}}}, "atoms_in_the_cell": {"O": 72, "Si": 6, "Ta": 20, "Te": 5}, "density_g_per_cm3": 6.298, "youngs_modulus_gpa": 73.064, "mean_coordination": 5.0, "mean_bond_length_angstrom": 1.896, "formation_energy_ev_per_atom": -2.715, "bulk_modulus_gpa": 43.133, "shear_modulus_gpa": 30.001, "failures": [], "structure_from_the_learned_potential": {"cubic_cell_side_angstrom": 11.372, "positions_angstrom": {"O": [[4.666, 1.871, 4.215], [9.372, 7.805, 3.99], [8.361, 0.574, 7.425], [0.698, 9.093, 5.364], [5.244, 6.915, 9.275], [2.258, 10.002, 7.139], [4.879, 5.649, 5.402], [2.531, 9.669, 0.72], [11.354, 8.399, 11.234], [9.351, 9.75, 0.889], [10.73, 1.635, 9.47], [2.337, 7.167, 4.57], [0.977, 3.112, 1.158], [4.018, 1.789, 8.911], [6.065, 7.971, 4.527], [6.348, 1.933, 10.338], [0.669, 1.05, 7.293], [10.042, 2.197, 0.46], [10.83, 7.088, 6.046], [1.509, 4.737, 3.286], [3.202, 9.399, 3.051], [3.926, 7.444, 0.064], [10.139, 1.393, 4.945], [1.651, 6.96, 1.773], [4.274, 11.296, 10.953], [8.024, 8.225, 9.751], [1.44, 2.792, 10.089], [0.815, 0.44, 1.324], [6.822, 9.74, 0.458], [1.414, 0.034, 4.215], [0.02, 4.592, 8.578], [3.979, 8.448, 6.185], [8.112, 0.486, 0.166], [3.073, 4.874, 0.513], [2.337, 2.89, 4.976], [3.197, 0.578, 6.063], [4.514, 2.903, 6.58], [6.407, 4.069, 3.634], [10.168, 2.638, 7.241], [0.334, 5.707, 0.014], [5.57, 5.127, 0.176], [0.454, 9.478, 2.457], [5.499, 10.503, 5.4], [8.514, 3.466, 5.298], [1.825, 8.64, 9.601], [1.541, 5.253, 5.989], [6.929, 10.746, 9.419], [8.446, 9.258, 6.359], [5.662, 0.291, 7.503], [6.113, 9.127, 7.419], [7.538, 6.434, 7.552], [8.855, 0.581, 2.632], [3.336, 0.8, 2.258], [2.347, 6.095, 9.611], [7.793, 6.02, 4.884], [11.161, 3.722, 5.002], [10.679, 7.014, 8.851], [10.739, 10.415, 6.86], [9.709, 10.634, 9.421], [7.725, 3.346, 0.976], [8.839, 4.856, 9.735], [10.04, 10.322, 4.276], [4.365, 4.385, 8.98], [1.425, 0.145, 10.205], [7.531, 9.3, 2.934], [7.784, 0.198, 4.907], [5.04, 2.91, 1.802], [4.339, 6.925, 2.791], [5.953, 0.483, 2.349], [4.086, 10.239, 8.805], [7.166, 6.175, 2.185], [2.301, 3.288, 7.666]], "Si": [[4.729, 1.535, 2.628], [3.655, 2.063, 5.452], [3.864, 3.15, 8.074], [9.22, 0.328, 4.163], [9.956, 2.862, 5.622], [1.334, 4.166, 4.791]], "Ta": [[4.093, 5.749, 10.356], [7.079, 10.725, 6.442], [2.684, 10.224, 10.266], [0.407, 1.687, 11.353], [6.327, 4.352, 1.684], [6.705, 7.701, 8.492], [3.175, 7.958, 1.703], [10.064, 8.828, 5.457], [1.16, 10.968, 6.055], [0.747, 7.068, 10.053], [4.219, 10.238, 6.853], [5.328, 0.569, 9.556], [7.535, 7.412, 3.545], [4.314, 7.223, 4.718], [1.464, 4.9, 1.356], [0.648, 2.856, 8.405], [10.102, 0.461, 8.017], [8.214, 9.979, 10.498], [1.989, 10.828, 2.498], [7.444, 10.835, 1.888]], "Te": [[6.807, 4.511, 5.414], [1.386, 7.197, 6.209], [10.58, 8.448, 1.57], [9.632, 5.413, 8.21], [8.319, 2.286, 10.835]]}}, "structure_relaxed_by_dft": {"cubic_cell_side_angstrom": 11.372, "positions_angstrom": {"O": [[4.68, 1.867, 4.225], [9.402, 7.785, 3.991], [8.33, 0.583, 7.394], [0.728, 9.098, 5.425], [5.245, 6.912, 9.258], [2.252, 10.057, 7.211], [4.906, 5.708, 5.448], [2.501, 9.658, 0.719], [11.325, 8.362, 11.213], [9.376, 9.755, 0.877], [10.745, 1.657, 9.471], [2.324, 7.178, 4.567], [0.978, 3.104, 1.161], [4.008, 1.768, 8.918], [6.064, 8.005, 4.489], [6.35, 1.915, 10.352], [0.658, 1.093, 7.288], [10.04, 2.203, 0.462], [10.87, 7.069, 6.019], [1.466, 4.741, 3.284], [3.21, 9.377, 3.044], [3.93, 7.457, 0.04], [10.111, 1.381, 4.988], [1.624, 6.965, 1.749], [4.255, 11.273, 10.966], [8.031, 8.223, 9.764], [1.456, 2.794, 10.094], [0.82, 0.429, 1.315], [6.829, 9.777, 0.456], [1.418, 0.016, 4.217], [0.022, 4.637, 8.589], [3.96, 8.493, 6.164], [8.134, 0.5, 0.161], [3.052, 4.865, 0.489], [2.354, 2.904, 4.964], [3.185, 0.597, 6.07], [4.515, 2.902, 6.592], [6.397, 4.089, 3.663], [10.13, 2.652, 7.266], [0.322, 5.683, 11.357], [5.557, 5.144, 0.204], [0.447, 9.452, 2.431], [5.478, 10.535, 5.401], [8.511, 3.489, 5.285], [1.8, 8.615, 9.587], [1.561, 5.253, 5.988], [6.933, 10.731, 9.412], [8.458, 9.244, 6.339], [5.639, 0.288, 7.513], [6.13, 9.122, 7.397], [7.565, 6.414, 7.579], [8.912, 0.584, 2.619], [3.344, 0.776, 2.272], [2.353, 6.09, 9.604], [7.76, 6.039, 4.927], [11.172, 3.702, 5.04], [10.622, 7.024, 8.816], [10.731, 10.449, 6.857], [9.689, 10.685, 9.399], [7.709, 3.326, 0.988], [8.842, 4.853, 9.716], [10.078, 10.306, 4.271], [4.389, 4.364, 8.996], [1.424, 0.132, 10.187], [7.57, 9.28, 2.91], [7.788, 0.129, 4.866], [5.024, 2.912, 1.816], [4.318, 6.882, 2.785], [5.973, 0.499, 2.354], [4.12, 10.19, 8.829], [7.19, 6.164, 2.197], [2.305, 3.308, 7.678]], "Si": [[4.735, 1.526, 2.638], [3.662, 2.072, 5.452], [3.865, 3.135, 8.089], [9.237, 0.305, 4.159], [9.94, 2.867, 5.635], [1.335, 4.168, 4.792]], "Ta": [[4.1, 5.747, 10.349], [7.073, 10.711, 6.442], [2.677, 10.198, 10.259], [0.405, 1.69, 11.346], [6.314, 4.35, 1.701], [6.718, 7.706, 8.495], [3.174, 7.942, 1.692], [10.087, 8.819, 5.458], [1.163, 10.989, 6.074], [0.722, 7.039, 10.009], [4.208, 10.272, 6.865], [5.327, 0.545, 9.573], [7.56, 7.403, 3.549], [4.319, 7.26, 4.71], [1.446, 4.903, 1.349], [0.647, 2.884, 8.414], [10.084, 0.512, 7.989], [8.238, 9.983, 10.497], [1.983, 10.815, 2.492], [7.471, 10.844, 1.899]], "Te": [[6.802, 4.517, 5.435], [1.412, 7.183, 6.216], [10.576, 8.426, 1.548], [9.615, 5.413, 8.184], [8.312, 2.294, 10.845]]}}, "run_times": ["melt and quench on the learned potential PET-MAD-S 1.6 (with VASP's single points, to correct its pressure), 6 runs (96 to 103 atoms): 4,398 to 14,898 s each on 4 vCPUs (AMD EPYC, Intel Xeon).", "r²SCAN+rVV10 relaxation in VASP, 6 runs (96 to 103 atoms): 703 to 2,202 s each on 16 vCPUs (AMD EPYC, Intel Xeon).", "r²SCAN response to a field in VASP, 4 runs (96 to 103 atoms): 2,339 to 4,453 s each on 16 vCPUs (AMD EPYC, Intel Xeon).", "r²SCAN+rVV10 force constants in VASP, 4 runs (96 to 103 atoms): 499 to 1,254 s each on 16 vCPUs (AMD EPYC, Intel Xeon).", "r²SCAN+rVV10 elastic constants in VASP, 6 runs (96 to 103 atoms): 797 to 2,314 s each on 16 vCPUs (AMD EPYC, Intel Xeon).", "HSE06 levels in VASP, 4 runs (96 to 103 atoms): 250 to 337 s each on 16 vCPUs (AMD EPYC, Intel Xeon).", "r²SCAN optical spectrum in VASP, 4 runs (96 to 103 atoms): 526 to 862 s each on 16 vCPUs (AMD EPYC, Intel Xeon)."]}